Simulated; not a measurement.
{"formula": "BaZrSe3", "space_group": "P6_3/mmc", "property": "electric field gradients and quadrupole couplings", "method": {"name": "r²SCAN+rVV10", "program": "dft", "known_error": "In our tests on 74 crystals, 83 quadrupole couplings of various elements lay typically 10% from the measured ones, and within 25% four times in five, though small ones can be far off."}, "notes": ["The gradients are for atoms at rest. Vzz is the tensor's principal value of largest size. A coupling is the size of eQVzz/h, for the isotope's tabulated quadrupole moment Q (Stone, IAEA, INDC(NDS)-0833, 2021).", "The remaining notes are on the crystal's structure and ground state.", "A real form can lie above another if it is made at high pressure or temperature. DFT can also misrank two forms, as r²SCAN puts rutile above anatase, and hcp Co above bcc."], "caution": "Some of these results are doubtful; see the notes after them.", "structure": {"cell": {"a": 7.162, "c": 6.387}, "sites": [["Ba", "2c", "1/3", "2/3", 0.25], ["Zr", "2a", 0, 0, 0], ["Se", "6h", 0.8268, 0.6536, 0.25]], "relaxed_in": "r²SCAN+rVV10", "starting_structure": "a calculated one from the Materials Project"}, "values": {"sites": {"Ba": {"Vzz_1e21_V_per_m2": 5.28, "asymmetry": 0.0, "Vzz_axis": "along c", "isotope": "137Ba", "quadrupole_coupling_size_MHz": 30.1, "highest_NQR_line_MHz": 15.1}, "Zr": {"Vzz_1e21_V_per_m2": -5.48, "asymmetry": 0.0, "isotope": "91Zr", "quadrupole_coupling_size_MHz": 23.3, "highest_NQR_line_MHz": 6.99}, "Se": {"Vzz_1e21_V_per_m2": -2.67, "asymmetry": 0.32}}}, "ground_state": {"method": "r²SCAN+rVV10", "program": "dft", "energy_above_hull_meV_per_atom": 76, "magnetic_order": "none"}, "notes_on_the_results": {"notes": ["At Zr and Se, a coarser mesh of k-points may change the gradient by up to a quarter, or by 0.04 × 10²¹ V/m² where it is small.", "The remaining notes are on the crystal's structure and ground state.", "The crystal lies 76 meV per atom above another structure of this formula, one from the Materials Project in space group Pnma.", "The ground state's bands, in r²SCAN+rVV10, touch or overlap only slightly, and that functional can close a real gap."]}, "run_times": {"this_property": ["r²SCAN+rVV10 single point with electric field gradients, 2 runs (10 atoms): 10 s (810 k-points) and 16 s (1,872 k-points) on 16 vCPUs (AMD EPYC)."]}}